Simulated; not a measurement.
{"formula": "Tl3MnCl7", "space_group": "P4/mbm", "property": "electric field gradients and quadrupole couplings", "method": {"name": "r²SCAN+U+rVV10 (U = 1.7 eV on Mn)", "program": "dft", "known_error": "In our tests on 74 crystals, none a known magnet or with a U, 83 quadrupole couplings lay typically 10% from the measured ones, but small ones can be far off, and in four salts with nearly degenerate d orbitals Fe's Mössbauer splittings were mostly 1.6 to 3 times too large."}, "notes": ["The gradients are for atoms at rest. Vzz is the tensor's principal value of largest size. A coupling is the size of eQVzz/h, for the isotope's tabulated quadrupole moment Q (Stone, IAEA, INDC(NDS)-0833, 2021). A site's number counts its element's sites in the structure's order.", "Spin–orbit coupling is left out, which can move the gradients at and beside Tl. In our tests it moved some heavy elements' by next to nothing, and Bi's in Bi₂Se₃ by over half.", "We haven't compared a gradient at Tl1 and Tl2 with measurement, so the known error doesn't cover it.", "The gradients are those of the magnetic state, whose order, uneven filling of the orbitals or slight distortion can give a site a gradient or an asymmetry that the structure's symmetry forbids. Where it makes a site's atoms differ, the largest is given. An NQR line leaves out the hyperfine field of that order, which would split it.", "The remaining notes are on the crystal's structure and ground state.", "In our tests on five chlorides and bromides, the gap in r²SCAN with a U was up to 1.5 eV too narrow.", "r²SCAN+U+rVV10 can choose the wrong magnetic order, or give one to a crystal that really has none."], "structure": {"cell": {"a": 9.353, "c": 6.682}, "sites": [["Tl", "2a", 0, 0, 0], ["Tl", "4h", 0.176, 0.676, 0.5], ["Mn", "2d", 0, 0.5, 0], ["Cl", "2b", 0, 0, 0.5], ["Cl", "4g", 0.1714, 0.6714, 0], ["Cl", "8k", 0.3798, 0.8798, 0.2464]], "relaxed_in": "r²SCAN+U+rVV10 (U = 1.7 eV on Mn)", "starting_structure": "a calculated one from the Alexandria database"}, "values": {"sites": {"Tl1": {"Vzz_1e21_V_per_m2": -8.83, "asymmetry": 0.0}, "Tl2": {"Vzz_1e21_V_per_m2": 0.96, "asymmetry": 0.13}, "Mn": {"Vzz_1e21_V_per_m2": -1.38, "asymmetry": 0.44, "isotope": "55Mn", "quadrupole_coupling_size_MHz": 11.0, "highest_NQR_line_MHz": 3.2}, "Cl1": {"Vzz_1e21_V_per_m2": 1.32, "asymmetry": 0.0, "Vzz_axis": "along c (towards a neighbouring Tl)", "isotope": "35Cl", "quadrupole_coupling_size_MHz": 2.6, "highest_NQR_line_MHz": 1.3}, "Cl2": {"Vzz_1e21_V_per_m2": 16.9, "asymmetry": 0.06, "Vzz_axis": "at right angles to c (towards a neighbouring Mn)", "isotope": "35Cl", "quadrupole_coupling_size_MHz": 33.3, "highest_NQR_line_MHz": 16.7}, "Cl3": {"Vzz_1e21_V_per_m2": 18.5, "asymmetry": 0.04, "Vzz_axis": "towards a neighbouring Mn", "isotope": "35Cl", "quadrupole_coupling_size_MHz": 36.5, "highest_NQR_line_MHz": 18.3}}}, "ground_state": {"method": "r²SCAN+U+rVV10", "program": "dft", "energy_above_hull_meV_per_atom": 103, "magnetic_order": "ferromagnetic"}, "notes_on_the_results": {"notes": ["By Löwdin's projections, Cl1's p orbital along the axis of Vzz holds 1.82 electrons, and the two across it 1.85 each on average; Cl2's p orbital along the axis of Vzz holds 1.62 electrons, and the two across it 1.88 each on average; Cl3's p orbital along the axis of Vzz holds 1.61 electrons, and the two across it 1.89 each on average. These counts move charge from anions to cations, so they compare only between sites with like neighbours, and to about 0.03 electron. In our tests such counts followed large changes of a gradient, but not always those of about 10%."]}, "run_times": {"this_property": ["r²SCAN+U+rVV10 single point with electric field gradients (22 atoms, 72 k-points, spin-polarised): 43 s on 16 vCPUs (Intel Xeon).", "r²SCAN+U+rVV10 single point (22 atoms, 72 k-points, spin-polarised): 49 s on 16 vCPUs (Intel Xeon).", "Together these used 25 vCPU-minutes."]}}